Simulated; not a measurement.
{"step": "AlH(CH3)2* → Al(CH3)2* + H*", "face": "Ni₂Al₃(10-11)", "about": "Part of a network of reactions for the thermal atomic layer deposition of Ni2Al3 on itself. The slab was cut from the crystal at rev-vdW-DF2's lattice (a = 4.023, c = 4.895 Å), and is 8.5 Å thick, with its lowest 56% of atoms held and Al outermost. In rev-vdW-DF2 it had the lowest surface energy of 27 endings of 9 low-index faces that aren't polar, each in its smallest cell, at chemical potentials midway between those of the film's equilibria with its two neighbouring solids. In rev-vdW-DF2's tests of this slab with Cl, CO and an adatom, a finer k-mesh than the energies' moved an energy of adsorption by up to 0.01 eV (0.9%), a wider cell (where the site was the same) by 0.01 eV (0.9%), and more held layers by 0.04 eV (2.9%), where the percentages are of those energies' mean size.", "method": "Plane-wave PAW DFT in our DFT code. rev-vdW-DF2 made the structures and vibrations, from starts that learned potentials proposed, and r²SCAN+rVV10, optB88-vdW and RPBE are single points on those structures. optB88-vdW is close kin to rev-vdW-DF2, so their agreement shows little, and RPBE has no dispersion, so it binds large fragments too weakly. A star marks what is adsorbed. Each fragment is alone in its cell on a clean face, where a film that grows is crowded and rough. Energies are electronic, with no zero-point energy unless they say so. The slab is Al60Ni30, with its lowest 50 atoms held, in a cell of 1.21 nm² by 27.5 Å, with a dipole correction. Its k-mesh is 2×2 shifted for structures and 3×3 for energies, which are extrapolated from a Gaussian smearing of 0.2 eV. Each energy had a search for lower electronic states. rev-vdW-DF2's also tested for a magnet, and the other methods have spin only where it found one. Wavenumbers are with the slab held still, so by the reduced mass the stretch of a bond to one of its atoms is too low, by up to about half where that atom is much the lighter. Reactants and products are each at their lowest found, and apart, from runs that aren't among those timed here. For a metal complex that any cycle doses, a whole silane, H2, O2, O3 and N2O, that is only among the forms in which it lands from the gas. Free molecules and solids were relaxed in rev-vdW-DF2 too, in cells and meshes of their own, and each method has one cutoff for them and the slab. Atoms count as bonded within 1.22 times the sum of their covalent radii plus 0.1 Å, and hollows of different stacking aren't told apart.", "search": "The learned potential PET-MAD began 18 scans and 40 guesses with the bonds half made, and refined the lowest, which it also tried at 24 other places. Another learned potential climbed from 32 copies of the lowest tops. DFT tried 3 of the lowest paths, and a lower one may exist. Moves between sites and conformers are taken to be faster than the step. One calculator jumped between all these structures, which is the likely cause of any warning on its trajectory's energy.", "known_errors": ["Against 15 barriers of small molecules on Ru, Rh, Ir and NiAl, derived from measurements (three are those of functionals that match molecular beams, one of them RPBE), the mean absolute error was 0.41 eV (46% of the mean size) in rev-vdW-DF2, 0.50 (55%) in r²SCAN+rVV10, 0.35 (39%) in optB88-vdW and 0.16 (18%) in RPBE. On average rev-vdW-DF2 put the 7 from the gas 0.56 eV (77%) too low, the 5 splittings on the surface 0.29 eV (31%) too low and the 3 recombinations 0.28 eV (22%) too high. In rev-vdW-DF2, 29 differences between them of over 0.2 eV (0.87 on average) were 58% off, and 86% had the right sign. So rev-vdW-DF2 missed our pass mark (0.2 eV and 25%, with differences under 50% off and 85% right in sign). RPBE met it. Trends between faces are barely tested. No measured case had a halogen, a precursor or a large ligand, or was on Mo or a silicide.", "In all 26 whole reactions that were checked against tabulated enthalpies (of metal halides, carbonyls and RuO₄), all four methods put the way from the gaseous precursor to the film too far uphill, by a mean 1.6 to 1.9 eV a molecule (47% to 57% of the mean size). Their spread doesn't show this error, and how it's shared among the steps is unknown.", "A random 162 steps were searched again on PET-MAD alone, about three times as hard and from another seed. In rev-vdW-DF2 its top was over 0.1 eV lower (about 14% of a typical barrier) in 24, and that much higher in 11. Only 10 of the lower ones were converged saddles that lead to the products, and those were at most 0.5 eV lower.", "As a test of the program alone, VASP made r²SCAN+rVV10 single points on the same structures for 1099 steps of smaller fragments without spin. Its barriers differed from our DFT code's by a mean 0.004 eV (0.6% of their mean size), and by at most 0.03."], "outcome": "The top is a saddle that was converged on DFT's forces, with a negative curvature along its mode. DFT relaxations from its two sides gave the structures before and after it. Those could stop at 0.05 eV/Å, so either may be a shelf and no true minimum.", "top_above_the_reactants_eV": {"rev-vdW-DF2": 0.56, "r²SCAN+rVV10": 0.51, "optB88-vdW": 0.64, "RPBE": 0.67, "range": "0.16 eV, 27% of their mean size (0.13 eV without RPBE)"}, "top_above_the_free_molecule_eV": {"rev-vdW-DF2": -1.26, "r²SCAN+rVV10": -1.43, "optB88-vdW": -1.26, "RPBE": -0.66, "range": "0.77 eV, 67% of their mean size (0.17 eV without RPBE)", "signs": "agree"}, "reaction_energy_eV": {"rev-vdW-DF2": 0.05, "r²SCAN+rVV10": -0.09, "optB88-vdW": 0.12, "RPBE": 0.13, "range": "0.22 eV, of values near zero (0.21 eV without RPBE)", "signs": "differ"}, "rates": {"about": "By transition-state theory, at kT/h over the highest in free energy of the top and the two sides, with no tunnelling, diffusion or count of equivalent paths. Where two fragments meet, a constant is per site, and is to be multiplied by both coverages. The adsorbate's atoms vibrate harmonically on a rigid slab, with imaginary modes and those under 50 cm⁻¹ raised to that, which understates the entropy of what is loosely bound.", "°C": [200, 300, 400], "forward": {"rev-vdW-DF2_zero_point_change_to_the_top_eV": -0.04, "rev-vdW-DF2_prefactor_over_the_top_at_300_°C_per_s": "8.0e+11", "log10_rate_constant_per_s": {"rev-vdW-DF2": [6.3, 7.3, 8.0], "r²SCAN+rVV10": [6.9, 7.8, 8.4], "optB88-vdW": [5.6, 6.7, 7.5], "RPBE": [5.1, 6.4, 7.2], "range": [1.8, 1.4, 1.2], "range_without_RPBE": [1.3, 1.1, 0.9]}}, "backward": {"rev-vdW-DF2_zero_point_change_to_the_top_eV": -0.02, "rev-vdW-DF2_prefactor_over_the_top_at_300_°C_per_s": "2.7e+12", "log10_rate_constant_per_s": {"rev-vdW-DF2": [7.1, 8.0, 8.7], "r²SCAN+rVV10": [6.2, 7.3, 8.1], "optB88-vdW": [7.2, 8.1, 8.7], "RPBE": [6.8, 7.8, 8.5], "range": [1.0, 0.8, 0.6], "range_without_RPBE": [1.0, 0.8, 0.6]}}, "from_the_gas": {"about": "Of an ideal gas that is trapped at every collision, and then either leaves or takes this step, on 15 sites a nm².", "collisions_per_site_and_s_at_10_Pa": [11000.0, 9600.0, 8900.0], "log10_chance_per_collision": {"rev-vdW-DF2": [0.0, 0.0, 0.0], "r²SCAN+rVV10": [0.0, 0.0, 0.0], "optB88-vdW": [0.0, 0.0, 0.0], "RPBE": [0.0, -0.1, -0.5], "range": [0.0, 0.1, 0.5], "range_without_RPBE": [0.0, 0.0, 0.0]}}}, "in_rev-vdW-DF2": {"apart": {"AlH(CH3)2*": "Al to 2 Al; H to 1 Al", "Al(CH3)2*": "Al to 4 Al; C to 1 Al", "H*": "H to 1 Al"}, "along_the_path": {"before": {"eV_against_the_top_on_the_structures_mesh": -0.31, "parting_Al1–H10_Å": 1.8, "bonded": "Al to 3 Al; C to 1 Al; H to 1 Al"}, "top": {"eV_against_the_top_on_the_structures_mesh": 0.0, "parting_Al1–H10_Å": 2.76, "bonded": "Al to 2 Al; C to 1 Al; H to 1 Al"}, "after": {"eV_against_the_top_on_the_structures_mesh": -0.39, "parting_Al1–H10_Å": 4.41, "bonded": "Al to 4 Al; C to 1 Al; H to 1 Al"}}, "at_the_top": {"bonds_to_the_slab_Å": {"Al1–Al(s)": [2.5, 2.77], "C2–Al(s)": [2.28], "H10–Al(s)": [1.65]}, "own_bonds_Å": {"Al1–C2": 2.12, "Al1–C6": 1.97}, "bader_charge_e": -1.32, "bader_charges_e": {"Al1": 0.98, "C2": -0.91, "C6": -0.71}, "work_function_eV": {"clean": 3.87, "with_it": 3.79}, "largest_move_of_a_slab_atom_Å": 0.39, "wavenumbers_cm-1": "86i 72 82 96 125 146 195 204 267 393 431 462 517 592 612 626 672 1167 1200 1361 1383 1395 1404 1577 2879 2925 2930 2982 3001 3020", "structure_Å": "Al1 0.00 0.00 2.20; C2 0.20 -2.10 2.36; H3 1.02 -2.05 3.10; H4 -0.76 -2.22 2.90; H5 0.33 -3.09 1.88; C6 0.23 0.62 4.05; H7 1.27 0.45 4.39; H8 0.02 1.70 4.14; H9 -0.44 0.08 4.74; H10 -2.73 -0.17 1.88; Al(s) -0.34 0.92 -0.09; Al(s) 0.49 -1.77 0.13; Al(s) -2.93 0.09 0.27"}}, "run_times": ["a search for a fragment's poses with the learned potential PET-MAD (100 atoms): 1,466 s on 16 vCPUs (Intel Xeon).", "a search for a step's saddles with the learned potential PET-MAD (100 atoms): 618 s on 16 vCPUs (Intel Xeon).", "rev-vdW-DF2 search for a saddle and its ends in our DFT code, with the learned potential PET-MAD choosing the steps, 2 runs (100 atoms): 872 to 999 s each on 16 vCPUs (Intel Xeon).", "rev-vdW-DF2 relaxation of a slab in our DFT code (90 atoms): 31 s on 16 vCPUs (AMD EPYC).", "rev-vdW-DF2 single point on a slab in our DFT code, with a search for lower electronic states, 3 runs (90 to 100 atoms): 22 to 587 s each on 16 vCPUs (AMD EPYC, Intel Xeon).", "r²SCAN+rVV10 single point on a slab in our DFT code, with a search for lower electronic states, 2 runs (90 to 100 atoms): 116 to 209 s each on 16 vCPUs (AMD EPYC, Intel Xeon).", "optB88-vdW single point on a slab in our DFT code, with a search for lower electronic states, 2 runs (90 to 100 atoms): 61 to 123 s each on 16 vCPUs (Intel Xeon).", "RPBE single point on a slab in our DFT code, with a search for lower electronic states, 2 runs (90 to 100 atoms): 36 to 205 s each on 16 vCPUs (AMD EPYC, Intel Xeon).", "searches for saddles and their ends with a learned potential, and not DFT (100 atoms): 34 s on one shared H100.", "rev-vdW-DF2 force constants of an adsorbate by finite differences in our DFT code, 2 runs (100 atoms): 834 to 866 s each on 16 vCPUs (Intel Xeon)."]}